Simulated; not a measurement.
{"formula": "Ti3W(PO4)6", "space_group": "R3", "property": "lattice thermal conductivity", "of": {"temperature_K": 300}, "method": {"name": "the phonons' Boltzmann equation with three-phonon, four-phonon and isotope scattering, and wave-like tunnelling between branches, on forces from r²SCAN", "program": "The DFT code, and phono3py 4.13, with our own scripts for the force constants, the four-phonon rates and the isotopes' scattering", "known_error": "In our test of r²SCAN near 300 K on 44 crystals that are bonded in three dimensions, it lay typically 13% above single crystals' measured values and 50% above polycrystals', and one in ten was off by a factor of 2. Our first tests had four-phonon rates from the quartic constants alone. With this record's method, on r²SCAN's or r²SCAN+rVV10's forces from the DFT code, 68 crystals' conductivities near 300 K lay a median of 12% above their measured values, and missed them by a factor of 1.3 on average. Most of those have no molecular ion."}, "notes": ["The crystal is taken as perfectly ordered, and any mixing of its elements on one kind of site, as in a solid solution, would usually lower the conductivity, and greatly if their masses differ widely.", "The conductivity is a mean over directions, for the perfect lattice as it is at 0 K, whether or not that survives to this temperature.", "The force constants were fitted to the forces in 92 randomly displaced supercells, with Born charges found by perturbation theory with r²SCAN.", "The strongest bonds set the cubic forces' share, which says little of a loosely held atom.", "The carriers' medians are weighted by the heat that each mode carries, and that of the free path needn't be the product of the other two. These medians follow whichever modes still carry the heat, so more scattering can raise them.", "Branches are counted from the lowest at each wavevector.", "The phonons' mesh has 225 wavevectors, and a listed mode's share of the heat is that of all its equivalent wavevectors together. The modes nearest Γ also stand for the longer waves that the mesh misses, so their shares, and those of the lowest frequencies, depend on the mesh. The four-phonon rates are sampled at random, so the lifetime and share of a mode that is scattered mostly that way can be far off.", "Tunnelling between branches is in the conductivity, and is left out of the shares of the heat and of the medians.", "An element's sites are numbered in the order in which the structure lists them.", "Wavevectors q are in the reciprocal axes of the conventional cell.", "The values leave out spin–orbit coupling.", "The remaining notes are on the crystal's structure and ground state.", "The gap in r²SCAN is typically 20 to 30% too narrow, by our tests."], "structure": {"cell": {"a": 8.517, "c": 21.923}, "sites": [["Ti", "3a", 0, 0, 0], ["Ti", "3a", 0, 0, 0.2187], ["Ti", "3a", 0, 0, 0.5019], ["W", "3a", 0, 0, 0.7184], ["P", "9b", 0.0005, 0.7229, 0.1106], ["P", "9b", 0.0009, 0.2849, 0.6078], ["O", "9b", 0.0159, 0.8235, 0.0522], ["O", "9b", 0.0147, 0.8263, 0.7671], ["O", "9b", 0.0477, 0.2029, 0.5546], ["O", "9b", 0.0569, 0.2095, 0.267], ["O", "9b", 0.1528, 0.4776, 0.6178], ["O", "9b", 0.1607, 0.478, 0.3336], ["O", "9b", 0.1711, 0.7119, 0.1207], ["O", "9b", 0.1809, 0.7215, 0.8319]], "relaxed_in": "r²SCAN", "starting_structure": "a calculated one from the Materials Project"}, "values": {"conductivity_W_per_m_K": 1.6, "conductivity_by_axis_W_per_m_K": {"a": 1.6, "b": 1.6, "c": 1.4}, "isotopically_pure_conductivity_W_per_m_K": 1.6, "conductivity_in_100_nm_grains_W_per_m_K": 1.5, "conductivity_by_axis_within_one_100_nm_grain_W_per_m_K": {"a": 1.6, "b": 1.6, "c": 1.4}, "frequency_below_which_heat_is_carried_in_100_nm_grains_cm-1": {"50%": 90, "90%": 330}, "percent_of_heat_by_the_lowest_three_branches_in_100_nm_grains": 35, "lattice_thermal_diffusivity_mm2_per_s": 0.8, "isochoric_heat_capacity_MJ_per_m3_K": 1.96, "heat_carriers": {"median_free_path_nm": null, "median_speed_km_per_s": 2.0, "median_lifetime_ps": null, "percent_of_heat_capacity_that_carries_half_the_heat": null}, "frequency_below_which_heat_is_carried_cm-1": {"50%": 83, "90%": 316}, "percent_of_heat_by_frequency_cm-1": {"0 to 50": 33, "50 to 100": 23, "100 to 150": 12, "150 to 200": 10, "200 to 250": 6, "250 to 300": 5, "300 to 350": 3, "350 to 400": 2, "400 to 450": 2, "over 450": 3}, "percent_of_heat_by_branch": {"1": 12, "2": 22, "3": 6, "4": 4, "5": 6, "6": 4, "7 to 102": 46}, "modes_that_carry_the_most_heat": [{"branch": 2, "at": "q = (1/5, 0, 0)", "equivalent_wavevectors": 6, "frequency_cm-1": 39, "speed_km_per_s": 4.2, "lifetime_ps": null, "percent_of_heat": null}, {"branch": 2, "at": "q = (0, 1/5, 1/3)", "equivalent_wavevectors": 6, "frequency_cm-1": 40, "speed_km_per_s": 3.5, "lifetime_ps": null, "percent_of_heat": null}, {"branch": 1, "at": "q = (0, 1/5, 1/3)", "equivalent_wavevectors": 6, "frequency_cm-1": 32, "speed_km_per_s": 3.5, "lifetime_ps": null, "percent_of_heat": null}, {"branch": 3, "at": "q = (0, 0, 1/3)", "equivalent_wavevectors": 2, "frequency_cm-1": 24, "speed_km_per_s": 4.5, "lifetime_ps": null, "percent_of_heat": null}, {"branch": 1, "at": "q = (1/5, 0, 1/3)", "equivalent_wavevectors": 6, "frequency_cm-1": 34, "speed_km_per_s": 3.4, "lifetime_ps": null, "percent_of_heat": null}, {"branch": 1, "at": "q = (1/5, 0, 0)", "equivalent_wavevectors": 6, "frequency_cm-1": 33, "speed_km_per_s": 3.2, "lifetime_ps": null, "percent_of_heat": null}, {"branch": 2, "at": "q = (0, 0, 1/3)", "equivalent_wavevectors": 2, "frequency_cm-1": 20, "speed_km_per_s": 4.0, "lifetime_ps": null, "percent_of_heat": null}, {"branch": 2, "at": "q = (1/5, 0, 1/3)", "equivalent_wavevectors": 6, "frequency_cm-1": 44, "speed_km_per_s": 3.5, "lifetime_ps": null, "percent_of_heat": null}], "heat_capacity_weighted_anharmonic_linewidth_percent_of_frequency": 3.0, "cubic_forces_at_classical_thermal_displacements_percent_of_harmonic": 13, "four_phonon_percent_of_heat_carrying_phonons_scattering": 15, "tunnelling_percent_of_conductivity": 46}, "ground_state": {"method": "r²SCAN", "program": "dft", "energy_above_hull_meV_per_atom": 2, "magnetic_order": "none"}, "notes_on_the_results": {"notes": ["The isotopes' scattering is by Tamura's formula, with each atom's density of modes from our own sum over 9,803 wavevectors, in place of phono3py's widths.", "The four-phonon rates are our own sum of the golden rule. Beside the quartic constants, their amplitude has the cubic ones in second order, which cancel much of the quartic term where stiff bonds swing.", "Resonances, which the three-phonon rates already count, are subtracted from the four-phonon ones, and a rate that then falls below zero is set to zero.", "The conductivity along c may not be converged, since the mesh of phonons has no more wavevectors along c than the coarser one that checks it.", "In a piezoelectric crystal single modes' lifetimes are sensitive to the dynamical quadrupoles, which are left out. So the listed modes have no lifetimes or shares of the heat, and only the speed is given for the carriers.", "The conductivity would be 11% higher without four-phonon scattering, and unchanged in the relaxation-time approximation.", "Our own correction for the longest sound waves, which phono3py's mesh samples poorly, gives 6% of the conductivity.", "The grains' walls are taken to scatter every phonon. The conductivity in grains includes 0.72 W/(m K) of tunnelling, which was calculated again with the walls' scattering added to the modes' widths. The values by axis within one grain include tunnelling.", "Tunnelling isn't calculated again for the mean values without four-phonon scattering and with one isotope of each element, but is held at 0.72 W/(m K).", "By the fitted force constants, the lowest optical mode at Γ is 50 cm⁻¹, with 91% of its kinetic energy on O (20% on O3 and 18% on O8); and the lowest mode of the waves that double the cell, at q = (1/2, 0, 1/2), is 36 cm⁻¹, with 79% of its kinetic energy on O (19% on O3 and 14% on O8) and 14% on P. Under 40 cm⁻¹ the fit can be off by tens of cm⁻¹, and can hide a weak instability. A mode can be low because its atoms are heavy, so these shares needn't show which atom is held most loosely.", "A separate calculation of its harmonic spectrum, by frozen waves, found no imaginary mode at its own wavevectors."]}, "run_times": {"this_property": ["Drawing of randomly displaced supercells: 4 s on 4 vCPUs (AMD EPYC).", "r²SCAN single point, 96 runs: from 5 s (102 atoms, 2 k-points) to 74 s (136 atoms, 2×2×2 k-mesh) on 16 vCPUs, summing to 29 min.", "r²SCAN DFPT permittivity and Born charges with their ground state (34 atoms, 50 k-points, further k-points of its own for the field's response): 33 s on 16 vCPUs (Intel Xeon).", "phono3py and our own script, phonon Boltzmann transport with three-phonon scattering and randomly sampled four-phonon processes, after a fit of force constants to given forces (34 atoms, 225 three-phonon q-points): 23 min on 16 vCPUs (AMD EPYC).", "Together these used 14 vCPU-hours."]}}